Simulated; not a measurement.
{"title": "Nb dissolved in Al₃Sc", "series": ["Guests in Al₃Sc, on the Al site", "Guests in Al₃Sc, on the Sc site", "Nb in intermetallic compounds, on a host atom's site"], "method": "Plane-wave PAW DFT in our DFT code, in a neutral periodic cell of the ideal crystal, of fixed size, at 0 K, with no zero-point energy or spin–orbit coupling. The learned potential PET-OMat-S 1.0 proposed starting structures, and gives none of the values. r²SCAN relaxed them with quicker settings: a 2×2×2 k-mesh, a smearing of 0.2 eV, coarser grids, larger cores for a host's late metals, and plane waves that fade out around 390 eV. r²SCAN's energies are single points at those structures, on a 6×6×6 mesh (interpolated from a coarser one) with that cutoff at 390 eV and a search for lower electronic and magnetic states, and are extrapolated from a smearing of 0.1 eV to none. PBEsol, RPBE and optB86b-vdW gave single points on the coarse mesh, with spin only where r²SCAN has moments and with those structures stretched to each one's own lattice, and take r²SCAN's correction for the mesh.", "definitions": "A solution energy is that of putting one guest atom in the crystal, and is positive where that costs energy. The guest comes from body-centred cubic Nb. A removed host atom goes to a reservoir at either of two limits. Each is where the host meets that pure element (face-centred cubic Al; hexagonal close-packed Sc) or, if that comes first, where the other element's vacancies cost nothing. Each method has its own limits, which are named as in r²SCAN. These are outer bounds, which ignore antisites, the host's other compounds and any that the guest would form. A relaxation volume is by how much the defect would swell a free crystal, from the cell's pressure. The strain energy is roughly what that swelling would take off the solution energy, and hasn't been taken off. A route's highest saddle includes the making of any vacancy, and so is its activation energy in equilibrium, along its easiest direction. Routes and sites that aren't listed aren't compared, and may be lower.", "known_errors": "These solution energies haven't been checked against measurements. In compounds, activation energies were on average 51% off the measured ones, and 9 of 10 were too high. That misses our mark for the values. In tests, a final mesh 1.6 times as dense moved 9 solution energies by 0.03 eV on average (0.9% of their size, and 0.06 eV at most). Cells of twice the size moved 15 solution energies by 0.05 eV on average (1.4% of their size, and 0.19 eV at most). VASP in our DFT code's place moved 9 solution energies by 0.01 eV on average (0.3% of their size, and 0.03 eV at most).", "doubts": ["Some of these results are doubtful; see the notes after them."], "host": {"name": "Al₃Sc", "structure": "Cu₃Au type", "space_group": "Pm-3m (221)", "r²SCAN lattice constants, Å": [4.087, 4.087, 4.087], "r²SCAN bulk modulus, GPa": 94, "supercell": "108 sites, at least 12.26 Å from their images", "formation energy, eV per atom": {"r²SCAN": -0.49, "PBEsol": -0.47, "RPBE": -0.44, "optB86b-vdW": -0.48}, "r²SCAN mean Bader charges, e": {"Al": -0.42, "Sc": 1.25}, "r²SCAN chemical potentials, in eV from the pure elements'": {"Al-rich": {"Al": 0.0, "Sc": -1.97}, "Sc-rich": {"Al": -0.66, "Sc": 0.0}}}, "sites": {"on the Al site": {"solution energy, eV": {"against pure Al": {"r²SCAN": 0.98, "PBEsol": 1.05, "RPBE": 0.88, "optB86b-vdW": 1.03}, "Al-rich": {"r²SCAN": 0.98, "PBEsol": 1.05, "RPBE": 0.88, "optB86b-vdW": 1.03}, "Sc-rich": {"r²SCAN": 0.32, "PBEsol": 0.42, "RPBE": 0.3, "optB86b-vdW": 0.39}}, "agreement": "r²SCAN, PBEsol, RPBE and optB86b-vdW put its value against pure Al from 0.88 to 1.05 eV, a spread of 17% of r²SCAN's value.", "in r²SCAN": {"guest's nearest atoms' distances, Å": {"Al": [2.82, 2.82, 2.82, 2.82, 2.82, 2.82, 2.82, 2.82], "Sc": [2.95, 2.95, 2.95, 2.95]}, "guest's Bader charge, e": -0.41, "guest's Bader volume, Å³": 20.8, "guest's moment, μB": 0.0, "relaxation volume, Å³": 7.6, "those distances in the perfect crystal, Å": {"Al": [2.89, 2.89, 2.89, 2.89, 2.89, 2.89, 2.89, 2.89], "Sc": [2.89, 2.89, 2.89, 2.89]}, "guest's distance from the site, Å": 0.0, "largest move of a host atom, Å": 0.07, "strain energy of the fixed cell, eV": 0.01, "atoms around the guest (x y z from it, Å)": "Al -1.98 0.00 -2.01; Al 0.00 1.98 -2.01; Al 0.00 -1.98 -2.01; Al 1.98 0.00 -2.01; Al -1.98 0.00 2.01; Al 0.00 1.98 2.01; Al 0.00 -1.98 2.01; Al 1.98 0.00 2.01; Sc 2.08 -2.08 0.00; Sc -2.08 -2.08 0.00; Sc 2.08 2.08 0.00; Sc -2.08 2.08 0.00"}}, "on the Sc site": {"solution energy, eV": {"against pure Sc": {"r²SCAN": 0.62, "PBEsol": 0.73, "RPBE": 0.63, "optB86b-vdW": 0.8}, "Al-rich": {"r²SCAN": -1.34, "PBEsol": -1.16, "RPBE": -1.12, "optB86b-vdW": -1.12}, "Sc-rich": {"r²SCAN": 0.62, "PBEsol": 0.73, "RPBE": 0.63, "optB86b-vdW": 0.8}}, "agreement": "r²SCAN, PBEsol, RPBE and optB86b-vdW put its value against pure Sc from 0.62 to 0.80 eV, a spread of 29% of r²SCAN's value.", "in r²SCAN": {"guest's nearest atoms' distances, Å": {"Al": [2.87, 2.87, 2.87, 2.87, 2.87, 2.87, 2.87, 2.87, 2.87, 2.87, 2.87, 2.87]}, "guest's Bader charge, e": -0.15, "guest's Bader volume, Å³": 20.1, "guest's moment, μB": 0.0, "relaxation volume, Å³": -7.0, "those distances in the perfect crystal, Å": {"Al": [2.89, 2.89, 2.89, 2.89, 2.89, 2.89, 2.89, 2.89, 2.89, 2.89, 2.89, 2.89]}, "guest's distance from the site, Å": 0.0, "largest move of a host atom, Å": 0.02, "strain energy of the fixed cell, eV": 0.01, "atoms around the guest (x y z from it, Å)": "Al 0.00 -2.03 2.03; Al -2.03 -2.03 0.00; Al -2.03 0.00 2.03; Al 2.03 0.00 2.03; Al 2.03 -2.03 0.00; Al -2.03 0.00 -2.03; Al 0.00 -2.03 -2.03; Al 0.00 2.03 2.03; Al -2.03 2.03 0.00; Al 2.03 2.03 0.00; Al 2.03 0.00 -2.03; Al 0.00 2.03 -2.03"}}}, "compared": {"Al-rich": {"lowest of these sites": {"r²SCAN": "Sc site", "PBEsol": "Sc site", "RPBE": "Sc site", "optB86b-vdW": "Sc site"}, "each route's highest saddle over the guest on its lowest site, eV": {"by Al vacancies": {"r²SCAN": 5.09, "PBEsol": 4.96, "RPBE": 4.56, "optB86b-vdW": 4.79}}}, "Sc-rich": {"lowest of these sites": {"r²SCAN": "Al site", "PBEsol": "Al site", "RPBE": "Al site", "optB86b-vdW": "Al site"}, "each route's highest saddle over the guest on its lowest site, eV": {"by Al vacancies": {"r²SCAN": 2.11, "PBEsol": 2.12, "RPBE": 1.98, "optB86b-vdW": 2.0}}}}, "notes_on_the_results": {"doubts": ["The route by Al vacancies has doubts, which its own record lists."]}, "run_times": ["r²SCAN relaxation of the perfect supercell, in our DFT code (108 atoms): 33 s on 16 vCPUs (AMD EPYC).", "r²SCAN single points at the full cutoff, on the fine mesh with a search for lower electronic states, and on the coarse mesh, in our DFT code, 3 runs (108 atoms): 453 to 1,572 s each on 16 vCPUs (AMD EPYC, Intel Xeon).", "single points in PBEsol, RPBE, optB86b-vdW, in our DFT code, 3 runs (108 atoms): 71 to 393 s each on 8 vCPUs (AMD EPYC, Intel Xeon).", "relaxations of a reference crystal or molecule in each functional, in our DFT code, 8 runs (1 to 4 atoms): 5 to 22 s each on 8 vCPUs (AMD EPYC, Intel Xeon).", "a search for single sites' forms with the learned potential PET-OMat-S 1.0, which only proposes structures, 2 runs (108 atoms): 31 to 36 s each on 4 vCPUs (Intel Xeon).", "r²SCAN relaxations of one site, in our DFT code, 2 runs (108 atoms): 143 to 562 s each on 8 vCPUs (Intel Xeon)."]}